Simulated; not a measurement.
{"property": "how strain changes a point defect's energies", "host": "C11b MoSi2", "formula": "MoSi2", "defect": "P on a site of Mo", "symbol": "P_Mo", "method": "Plane-wave PAW DFT, in a supercell of 108 sites with 6×6×4 k-points, Methfessel–Paxton smearing of 0.2 eV and the defect's own symmetry, at 0 K and without vibrations, dispersion or spin–orbit coupling. It started on that site and was rattled and relaxed, and no other site was searched. PBEsol relaxed the atoms to 0.005 eV/Å without strain, and to 0.01 at each strain of the series. r²SCAN and RPBE each moved the atoms again, without strain. Each method has its own lattice and elastic constants, and its cutoff's middle is 390 eV in PBEsol, 450 eV in r²SCAN and 390 eV in RPBE. Each relaxed cell was searched for lower electronic states of that symmetry. A strained one starts from the unstrained structure and magnetic order, so another form may come lower under strain. Dipoles come from the stress less the perfect supercell's, averaged over the defect's own symmetry.", "known_error": "On about 4×4×4 k-points the main method (PBEsol, or RPBE in Fe, Co and Ni) missed 63 measured volumes of solutes and vacancies in elemental metals by just over 25% of their mean size on average, with every clear sign right, which narrowly fails a mark that was set beforehand. It was worst in iron and for both vacancies that were checked, whose contractions came out about twice the measured ones. No compound was checked. The series' departures from straight lines depend on the k-mesh, and are unsure.", "definitions": "Strain and stress are positive in tension. The conventional cell's a lies along x and its b in the plane of x and y, and tensors are listed as xx, yy, zz, yz, xz and xy. The elastic dipole is minus the formation energy's slope in the strain, with the atoms' chemical potentials fixed. The relaxation volume is that energy's slope in the pressure, where 1 Å³ is 6.24 meV/GPa. It's the crystal's change of volume at a fixed number of sites. An atom's listed neighbours are only its nearest, and may leave out bonds that are over about a tenth longer. Under biaxial strain the crystal is a film on the named plane with a free face, and under uniaxial stress a bar along the named direction with free sides, both by linear elasticity. Slopes are for the printed orientation under each equivalent plane or direction. The series takes at each sign the one that lowers the energy most, as if the defect could turn.", "notes": ["In this host the slopes under biaxial strain or uniaxial stress may depend on the k-mesh. In three of eight repeats on a finer k-mesh in non-cubic metals, a single defect's slope under biaxial strain or uniaxial stress moved by 12 to 17%, while its volume held."], "host_crystal": {"space_group": "I4/mmm", "a_b_c_Å": {"PBEsol": [3.19, 3.19, 7.82], "r²SCAN": [3.202, 3.202, 7.818], "RPBE": [3.231, 3.231, 7.904]}, "volume_per_atom_Å3": {"PBEsol": 13.27, "r²SCAN": 13.36, "RPBE": 13.75}, "bulk_modulus_GPa": {"PBEsol": 219, "r²SCAN": 218, "RPBE": 198}, "elastic_constants_in_PBEsol_GPa": {"C11": 416, "C12": 121, "C13": 95, "C33": 523, "C44": 206, "C66": 201}}, "structure_in_PBEsol": {"point_group_within_0.04_Å": "m", "in_words": "One P has 3 Si at 2.28 to 2.32 Å, and lies 0.67 Å from a site of Mo, which in the perfect crystal has 10 neighbours at a mean 2.60 Å.", "nearest_atoms_Å": ["P 0.00 0.00 0.00", "Si 1.74 1.17 0.91", "Si -1.74 1.17 0.91", "Si 0.00 -0.42 2.28"]}, "Bader_charges_and_volumes_in_PBEsol": "P -1.14 e and 16.5 Å³; the perfect host's Mo +0.04 e and 14.7 Å³; the perfect host's Si -0.02 e and 12.6 Å³", "elastic_dipole_eV": {"PBEsol": [10.7, 5.7, 8.9, 5.3, 0.0, 0.0], "r²SCAN": [13.0, 6.9, 8.7, 7.7, 0.0, 0.0], "RPBE": [11.0, 6.0, 9.0, 5.2, 0.0, 0.0]}, "relaxation_volume_Å3": {"PBEsol": 6.2, "r²SCAN": 7.1, "RPBE": 7.0}, "slopes_of_the_formation_energy": {"meV_per_%_of_biaxial_strain": {"(0 0 1)": {"PBEsol": -132, "r²SCAN": -170, "RPBE": -138}}, "meV_per_%_of_strain_under_uniaxial_stress": {"[1 0 0]": {"PBEsol": -80, "r²SCAN": -102, "RPBE": -83}, "[0 1 0]": {"PBEsol": -18, "r²SCAN": -27, "RPBE": -21}}}, "agreement_of_the_methods": "Each of the defect's volumes and slopes has 3 methods. Of the 4 that aren't close to zero, they agree on every sign, and their range is a median 22% of the largest size.", "series_in_PBEsol": {"hydrostatic_pressure": {"volume_change_%": [-1.5, 0.0, 1.5], "pressure_GPa": [3.39, 0.0, -3.16], "defect": {"change_in_formation_energy_meV": [123, 0, -130], "mean_distance_from_P_to_its_3_nearest_Si_Å": [2.287, 2.293, 2.299]}}, "biaxial_strain_on_(0 0 1)": {"strain_%": [-2.0, -1.0, 0.0, 1.0, 2.0], "stress_GPa": [-10.84, -5.22, 0.0, 4.82, 9.27], "volume_change_per_unit_strain": 1.64, "defect": {"change_in_formation_energy_meV": [180, 111, 0, -154, -350], "mean_distance_from_P_to_its_3_nearest_Si_Å": [2.283, 2.287, 2.293, 2.301, 2.314]}}, "uniaxial_stress_along_[1 0 0]_unless_another_is_named": {"strain_%": [-1.0, 0.0, 1.0], "stress_GPa": [-3.78, 0.0, 3.65], "volume_change_per_unit_strain": 0.61, "defect": {"direction": ["[0 1 0]", null, "[1 0 0]"], "change_in_formation_energy_meV": [2, 0, -96], "mean_distance_from_P_to_its_3_nearest_Si_Å": [2.288, 2.293, 2.293]}}}, "run_times": ["PBEsol relaxation, in the DFT code (108 atoms): 48 s on 32 vCPUs (Intel Xeon).", "PBEsol relaxation and search for lower states of the perfect supercell, in the DFT code (108 atoms): 67 s on 32 vCPUs (AMD EPYC).", "PBEsol relaxation and search for lower states, in the DFT code (108 atoms): 250 s on 32 vCPUs (AMD EPYC).", "PBEsol relaxations and searches for lower states under strain of the perfect supercell, in the DFT code, 4 runs (108 atoms): 133 to 243 s each on 32 vCPUs (AMD EPYC, Intel Xeon).", "PBEsol relaxations and searches for lower states under strain, in the DFT code, 3 runs (108 atoms): 818 to 3,660 s each on 32 vCPUs (Intel Xeon).", "r²SCAN relaxation and search for lower states of the perfect supercell, in the DFT code (108 atoms): 162 s on 32 vCPUs (AMD EPYC).", "r²SCAN relaxation and search for lower states, in the DFT code (108 atoms): 920 s on 32 vCPUs (Intel Xeon).", "RPBE relaxation and search for lower states of the perfect supercell, in the DFT code (108 atoms): 75 s on 32 vCPUs (AMD EPYC).", "RPBE relaxation and search for lower states, in the DFT code (108 atoms): 304 s on 32 vCPUs (AMD EPYC)."]}